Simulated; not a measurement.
{"formula": "Cu2AuAl", "space_group": "I4/mmm", "property": "Mössbauer parameters", "of": {"nucleus": "197Au"}, "method": {"name": "r²SCAN", "program": "dft", "known_error": "Those of linear gold(I) were 11 to 38% too small, and those of square-planar gold(III) up to 1.9 mm/s off, most of all where the measured one is near zero."}, "notes": ["Spin–orbit coupling is left out, which can move the gradients at and beside Au. In our tests it moved some heavy elements' by next to nothing, and Bi's in Bi₂Se₃ by over half.", "The line was fitted to shifts from −1.47 to +2.45 mm/s, so one outside that range may be further off."], "values": {"sites": {"Au": {"isomer_shift_mm_per_s": null, "quadrupole_splitting_mm_per_s": -1.91, "Vzz_1e21_V_per_m2": -18.0, "asymmetry": 0, "Vzz_axis": "along c"}}}, "structure": {"cell": {"a": 3.719, "c": 7.865}, "sites": [["Cu", "4d", 0, 0.5, 0.25], ["Au", "2a", 0, 0, 0], ["Al", "2b", 0, 0, 0.5]], "relaxed_in": "r²SCAN", "starting_structure": "a calculated one from the Alexandria database"}, "ground_state": {"method": "r²SCAN", "program": "dft", "energy_above_hull_meV_per_atom": 0, "magnetic_order": "none"}, "notes_on_the_results": {"notes": ["The parameters are for atoms at rest. Velocities are for the γ ray of 77.3 keV. The splitting has the sign of eQVzz, for the ground level's tabulated quadrupole moment Q of +547 mb (Stone, IAEA, INDC(NDS)-0833, 2021).", "At Au the isomer shift comes out as +3.30 mm/s.", "By Löwdin's projections in the DFT code, Au's d orbitals hold 9.63 electrons, and dxy + dx²−y² − (dxz + dyz)/2 − dz² is −0.06, with z along the axis of Vzz. These counts move charge from anions to cations, so they compare only between sites with like neighbours, and to about 0.03 electron. A positive imbalance makes Vzz more positive, but uneven p orbitals, which aren't counted, often outweigh it.", "The isomer shift is against a source in Pt, from the density at the nucleus by a straight line that is fitted to the measured shifts of 12 sites. It misses those by nearly a fifth of their range, so the shift isn't given as a value."]}, "run_times": {"this_property": ["r²SCAN single point with electric field gradients (4 atoms, 18,000 k-points): 1.7 min on 4 vCPUs (Intel Xeon).", "r²SCAN single point with electric field gradients on a coarser k-mesh as a check (4 atoms, 7,776 k-points): 53 s on 4 vCPUs (Intel Xeon).", "r²SCAN single point (4 atoms, 3,888 k-points): 17 s on 4 vCPUs (AMD EPYC).", "Together these used 12 vCPU-minutes."]}}